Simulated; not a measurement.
{"formula": "Cs3Sb2Br9", "space_group": "P-3m1", "property": "the gap and the moments in a hybrid functional", "method": {"name": "a hybrid functional, starting from the crystal as relaxed in r²SCAN+rVV10", "program": "dft", "settings": {"hybrid": "r2SCAN0"}, "run_in": "r²SCAN0", "as_run": ["The DFT code calculated the crystal as relaxed in r²SCAN+rVV10, with no atom moved, in r²SCAN0, which has 25% exact exchange at every range, with the rest of exchange and correlation from r²SCAN."], "in_general": "Bands and any moments are made self-consistent in the hybrid from the ground state's magnetic order, with atoms held and without spin–orbit coupling. The less a crystal screens, the more exact exchange it needs. In our tests against 125 nonmagnetic solids' measured gaps, HSE06 was mostly nearer where PBE0 gave under 5 eV, which averaged 0.5 too wide. PBE0 was nearer above. Beyond 6.5 eV both fell short. The DFT code gives the levels and the moments, and our own scripts find the band edges among them."}, "notes": ["The DFT code calculated the crystal as relaxed in r²SCAN+rVV10, with no atom moved, in r²SCAN0, which has 25% exact exchange at every range, with the rest of exchange and correlation from r²SCAN."], "values": {"band_gap_by_r²SCAN0_in_eV": 3.15}, "structure": {"cell": {"a": 7.829, "c": 9.668}, "sites": [["Cs", "1a", 0, 0, 0], ["Cs", "2d", "1/3", "2/3", 0.3305], ["Sb", "2d", "1/3", "2/3", 0.8087], ["Br", "3e", 0.5, 0, 0], ["Br", "6i", 0.1676, 0.8324, 0.6602]], "relaxed_in": "r²SCAN+rVV10", "starting_structure": "a measured one from the Crystallography Open Database"}, "notes_on_the_results": {"notes": ["Band gap (r²SCAN0): 3.15 eV, direct, at Γ. r²SCAN+rVV10's own gap is 2.01 eV, and direct."]}, "run_times": {"this_calculation": ["r²SCAN0 single point with band energies (14 atoms, 18 k-points, bands at 2 k-points): 28 s on 16 vCPUs (Intel Xeon)."]}}